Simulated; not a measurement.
{"material": "amorphous SiO₂/largely crystalline HfO₂ with an oxide layer of 75% Ge and 25% Nb", "family": "dipole layers between amorphous silica and largely crystalline hafnia", "design": {"dopant": "Nb", "codopant": "Ge", "share": 75}, "added_cations_1e14_per_cm2": {"Ge": 5.44, "Nb": 1.81}, "method": "Learned potentials made this structure. NEP89 quenched the two films, and PET-MAD relaxed them, and then, with every mass set to 25 u, melted the middle of the stack at 5000 K, held it at 3200 K for 4.5 ps, cooled it to 1400 K in 9 ps and then to 100 K, and relaxed it. r²SCAN at 500 eV (PAW, Γ point, dipole correction) then relaxed it for up to 12 steps, towards 0.12 eV/Å. Atoms tagged 0 stayed where the potentials put them, and those tagged 2 moved as one body. The undoped stacks' and crystalline oxides' values were calculated beforehand in the DFT code, with the same PAW files. A threshold shift is the vacuum step of a blank, which is the same stack with a layer of HfO₂, less this stack's.", "check_against_measurements": "This method missed its check: for six elements, differences between mean shifts were 0.32 V off, where 0.25 was allowed and predicting no change gives 0.44. That supports a large change's direction, and not its size. The other quantities are unchecked. No measured shift was compared for Ge. No measured shift was compared for Nb.", "limits": "There is no silicon channel, gate metal or fixed charge, and the layer was put at the interface by hand. The potentials have no explicit long-range electrostatics. PET-MAD's energies favour large dipoles more than r²SCAN's do, so it probably exaggerates differences between layers. The slab's free faces can set its gap. The melt's height is fixed by an assumed volume for each oxide, which the added thickness mostly repeats.", "note": "This is one small glass. Its step scatters from glass to glass by 0.6 to 1.2 V, depending on the layer, so only the mean of many is a prediction. A state's shares are as the DFT code divides it among the atoms, and another division would give other shares.", "zero_of_the_shifts": "The blank only adds HfO₂ to HfO₂, which should shift nothing, yet its vacuum step lies 0.26 ± 0.05 V from that of the stack with no layer, for an unknown cause. So the zero of these shifts is unsure by about that much, and those from the blank were mostly more negative than the measured ones. This layer's mean shift is negative from the blank and positive from the stack with no layer, so the calculation doesn't show which way it moves a threshold.", "threshold_shift_of_all_cells_V": {"mean": -0.084, "standard_error": 0.078, "cells": 128, "mean_from_the_stack_with_no_layer": 0.18}, "r2SCAN": {"vacuum_step_hafnia_less_silica_eV": -0.73, "slab_gap_eV": 3.476, "highest_filled_state_shares": {"O": 0.96, "Si": 0.0, "Hf": 0.04, "Ge": 0.0, "Nb": 0.0}, "lowest_empty_state_shares": {"O": 0.34, "Si": 0.01, "Hf": 0.08, "Ge": 0.02, "Nb": 0.56}, "threshold_shift_V": -0.658, "largest_force_left_eV_per_angstrom": 0.067, "dopants": {"Ge": {"effective_coordination_number": 3.94, "oxygen_bond_angstrom": 1.751, "share_of_its_oxygens_on_Si": 0.38, "share_of_its_oxygens_on_Hf": 0.52}, "Nb": {"effective_coordination_number": 4.61, "oxygen_bond_angstrom": 1.899, "share_of_its_oxygens_on_Si": 0.6, "share_of_its_oxygens_on_Hf": 0.4}}, "Si_O_Si_bridges": 39, "oxygens_on_one_Si": 17, "O_O_bonds": 0}, "structure_from_the_learned_potentials": {"cell_angstrom": [10.5, 10.5, 29.0], "elements": "O O O Si O O Si Si O O O O O O Si O O Si Si O O O Si O O Si Si Si Si O O O Si Si O O O O O O O O O Si O Si O O O O O O Si Si Si O Si O Si O Si O O Si O Si Si O O O O O O O Hf O O O Hf O O O Hf O O O O Hf Hf Hf O Hf Hf Hf O Hf Hf O Hf O Hf Hf O O O Hf Hf O O O O O Hf O O O Hf O O O Hf Hf O Hf O Hf Hf O O O O O O O O O Hf O O O O O O O Ge O O O Ge Ge O O Ge O O O Ge O O O O Ge Nb O Nb O O O O", "tags": "0010101110110011100001100000111101010111100011001100110001111111000011002121222112111212221121211121112122122111121222122221211111122211222212121111111111111111111111111", "positions_angstrom": [[1.993, 1.491, 8.678], [4.124, 2.274, 7.281], [3.919, 9.135, 12.603], [9.264, 4.665, 5.757], [0.657, 7.985, 10.129], [5.684, 2.677, 5.25], [5.21, 10.112, 9.203], [2.462, 2.664, 11.025], [8.898, 9.125, 9.99], [8.797, 4.752, 7.312], [9.041, 7.674, 12.048], [0.704, 5.564, 9.019], [2.145, 7.383, 7.742], [10.11, 0.345, 8.434], [6.104, 5.471, 9.975], [0.035, 9.61, 12.276], [3.454, 3.156, 9.737], [0.971, 0.713, 7.671], [4.201, 2.12, 5.676], [4.209, 0.537, 5.314], [8.827, 8.846, 5.767], [2.22, 1.082, 11.366], [8.631, 10.457, 9.124], [0.707, 1.694, 6.388], [6.186, 9.282, 5.746], [2.077, 8.446, 6.509], [9.853, 7.606, 6.077], [4.667, 9.713, 6.134], [5.943, 1.759, 12.905], [6.441, 7.713, 12.654], [8.102, 5.457, 12.909], [6.549, 4.77, 8.601], [0.854, 7.152, 8.706], [9.492, 4.603, 12.667], [7.365, 2.613, 7.381], [4.633, 6.179, 9.916], [4.688, 10.034, 7.723], [6.546, 10.445, 9.866], [5.616, 2.903, 13.989], [10.147, 5.383, 11.414], [6.367, 0.425, 13.749], [10.065, 7.369, 7.703], [2.804, 2.816, 5.103], [7.881, 3.848, 8.298], [8.77, 1.103, 10.288], [8.343, 2.445, 11.012], [1.689, 9.894, 7.113], [1.978, 3.761, 7.38], [0.177, 4.531, 13.793], [7.272, 6.448, 10.526], [3.549, 8.567, 5.833], [7.71, 10.076, 7.77], [4.892, 7.943, 13.074], [0.881, 4.975, 10.495], [2.926, 2.761, 8.248], [8.186, 3.61, 5.084], [1.425, 3.113, 5.994], [3.888, 9.864, 10.045], [9.948, 8.614, 11.093], [8.422, 3.519, 9.769], [7.698, 6.807, 12.053], [9.235, 3.069, 12.214], [6.956, 2.189, 11.757], [10.391, 10.156, 13.824], [9.304, 6.249, 5.34], [7.235, 2.443, 5.758], [7.643, 9.903, 6.159], [7.726, 0.898, 5.468], [5.713, 4.461, 11.218], [1.055, 3.356, 10.597], [0.268, 4.088, 5.424], [0.856, 7.983, 5.525], [8.364, 4.83, 23.864], [4.167, 6.517, 12.817], [1.82, 3.077, 23.488], [0.49, 2.534, 16.151], [8.362, 1.33, 23.859], [0.348, 10.078, 22.102], [9.735, 8.327, 22.389], [1.332, 9.045, 19.015], [1.933, 1.327, 19.517], [0.346, 3.079, 22.1], [7.523, 7.887, 17.165], [7.157, 1.892, 16.021], [4.86, 8.024, 14.721], [3.071, 10.085, 21.904], [4.43, 8.739, 20.286], [1.82, 10.078, 23.49], [1.821, 6.576, 23.483], [7.071, 6.578, 23.491], [4.387, 3.247, 17.888], [0.388, 1.804, 18.234], [4.486, 8.33, 22.386], [5.677, 10.196, 19.66], [3.115, 8.33, 23.856], [2.753, 9.988, 19.803], [9.254, 6.529, 19.489], [3.411, 5.762, 18.001], [7.067, 3.077, 23.488], [9.479, 8.368, 20.294], [3.35, 2.942, 19.609], [8.127, 2.992, 19.907], [0.672, 1.329, 23.916], [2.349, 8.265, 16.603], [3.115, 4.827, 23.854], [9.734, 1.328, 22.388], [4.894, 3.367, 15.752], [5.923, 8.332, 23.916], [5.596, 3.077, 22.098], [7.184, 9.17, 18.842], [9.772, 1.46, 20.141], [7.293, 6.747, 15.494], [8.798, 10.168, 19.666], [3.073, 6.58, 21.9], [3.615, 0.133, 15.315], [5.599, 6.58, 22.101], [4.482, 1.327, 22.388], [0.674, 4.831, 23.914], [9.336, 4.675, 20.256], [8.322, 10.078, 21.905], [7.07, 10.078, 23.488], [9.732, 4.828, 22.389], [8.365, 8.328, 23.862], [4.044, 9.039, 16.48], [0.674, 8.325, 23.914], [5.333, 5.172, 18.555], [0.537, 8.983, 17.116], [7.396, 6.377, 18.605], [8.907, 4.328, 15.652], [4.4, 1.24, 20.258], [4.269, 4.647, 20.22], [8.321, 6.578, 21.906], [0.349, 6.577, 22.094], [5.922, 4.828, 23.913], [4.249, 10.117, 18.18], [9.451, 7.778, 17.562], [4.486, 4.828, 22.384], [5.92, 1.327, 23.914], [3.068, 3.074, 21.901], [3.113, 1.33, 23.864], [6.464, 4.318, 16.822], [8.318, 3.082, 21.904], [0.61, 6.236, 18.853], [5.601, 10.079, 22.095], [5.594, 6.561, 15.536], [1.089, 0.813, 13.881], [3.013, 2.846, 15.316], [9.007, 0.47, 14.15], [1.755, 5.309, 17.971], [7.513, 0.395, 15.054], [4.561, 5.234, 15.254], [6.566, 3.916, 19.447], [0.149, 4.153, 15.491], [1.551, 0.482, 17.034], [5.331, 7.378, 17.14], [1.602, 3.61, 18.612], [7.93, 3.351, 16.664], [7.221, 1.054, 19.839], [2.219, 5.726, 11.0], [1.145, 5.306, 16.3], [4.637, 1.319, 12.084], [3.611, 0.042, 11.626], [3.945, 5.2, 11.526], [3.159, 3.56, 12.192], [2.106, 1.253, 15.382], [0.138, 9.201, 15.102], [8.976, 2.891, 18.01], [9.75, 0.058, 17.929], [7.124, 9.596, 16.104]]}, "structure_after_r2SCAN": {"cell_angstrom": [10.5, 10.5, 29.0], "elements": "O O O Si O O Si Si O O O O O O Si O O Si Si O O O Si O O Si Si Si Si O O O Si Si O O O O O O O O O Si O Si O O O O O O Si Si Si O Si O Si O Si O O Si O Si Si O O O O O O O Hf O O O Hf O O O Hf O O O O Hf Hf Hf O Hf Hf Hf O Hf Hf O Hf O Hf Hf O O O Hf Hf O O O O O Hf O O O Hf O O O Hf Hf O Hf O Hf Hf O O O O O O O O O Hf O O O O O O O Ge O O O Ge Ge O O Ge O O O Ge O O O O Ge Nb O Nb O O O O", "tags": "0010101110110011100001100000111101010111100011001100110001111111000011002121222112111212221121211121112122122111121222122221211111122211222212121111111111111111111111111", "positions_angstrom": [[1.993, 1.491, 8.678], [4.124, 2.274, 7.281], [4.027, 9.091, 12.595], [9.264, 4.665, 5.757], [0.715, 7.953, 10.141], [5.684, 2.677, 5.25], [5.043, 9.823, 9.246], [2.532, 2.675, 11.023], [9.005, 9.109, 10.016], [8.797, 4.752, 7.312], [9.121, 7.636, 12.078], [0.685, 5.562, 9.007], [2.145, 7.383, 7.742], [10.11, 0.345, 8.434], [6.173, 5.497, 9.992], [0.175, 9.544, 12.307], [3.507, 3.142, 9.72], [0.971, 0.713, 7.671], [4.201, 2.12, 5.676], [4.209, 0.537, 5.314], [8.827, 8.846, 5.767], [2.291, 1.112, 11.388], [8.684, 10.37, 9.078], [0.707, 1.694, 6.388], [6.186, 9.282, 5.746], [2.077, 8.446, 6.509], [9.853, 7.606, 6.077], [4.667, 9.713, 6.134], [6.049, 1.667, 12.906], [6.506, 7.547, 12.611], [8.208, 5.355, 12.905], [6.552, 4.755, 8.616], [0.854, 7.152, 8.706], [9.573, 4.469, 12.643], [7.365, 2.613, 7.381], [4.737, 6.266, 9.964], [4.688, 10.034, 7.723], [6.352, 9.834, 10.017], [5.754, 2.774, 14.022], [10.238, 5.322, 11.444], [6.687, 0.377, 13.669], [10.065, 7.369, 7.703], [2.804, 2.816, 5.103], [7.881, 3.848, 8.298], [8.488, 1.044, 10.156], [8.298, 2.409, 10.941], [1.689, 9.894, 7.113], [1.978, 3.761, 7.38], [0.25, 4.306, 13.761], [7.445, 6.358, 10.503], [3.549, 8.567, 5.833], [7.71, 10.076, 7.77], [4.987, 7.886, 13.063], [0.941, 4.963, 10.466], [2.926, 2.761, 8.248], [8.186, 3.61, 5.084], [1.425, 3.113, 5.994], [3.651, 9.813, 10.02], [10.033, 8.577, 11.132], [8.482, 3.505, 9.739], [7.812, 6.711, 12.046], [9.26, 2.955, 12.132], [6.899, 2.234, 11.681], [10.648, 10.086, 13.869], [9.304, 6.249, 5.34], [7.235, 2.443, 5.758], [7.643, 9.903, 6.159], [7.726, 0.898, 5.468], [5.759, 4.508, 11.242], [1.124, 3.35, 10.571], [0.268, 4.088, 5.424], [0.856, 7.983, 5.525], [8.76, 4.78, 23.85], [4.14, 6.52, 12.863], [2.216, 3.027, 23.474], [0.746, 2.462, 16.116], [8.758, 1.281, 23.846], [0.744, 10.028, 22.089], [10.131, 8.278, 22.376], [1.71, 9.011, 19.007], [2.312, 1.276, 19.481], [0.742, 3.03, 22.087], [7.857, 7.891, 17.144], [7.459, 1.935, 15.96], [5.115, 8.013, 14.696], [3.467, 10.035, 21.891], [4.828, 8.689, 20.276], [2.216, 10.028, 23.477], [2.217, 6.527, 23.47], [7.467, 6.528, 23.478], [4.739, 3.112, 17.872], [0.74, 1.749, 18.217], [4.882, 8.28, 22.373], [6.052, 10.165, 19.661], [3.511, 8.28, 23.843], [3.134, 9.948, 19.793], [9.638, 6.48, 19.43], [3.81, 5.629, 17.881], [7.463, 3.028, 23.475], [9.859, 8.299, 20.272], [3.721, 2.897, 19.579], [8.493, 2.932, 19.904], [1.068, 1.279, 23.903], [2.742, 8.284, 16.566], [3.511, 4.778, 23.841], [10.13, 1.278, 22.375], [5.142, 3.375, 15.773], [6.319, 8.282, 23.903], [5.992, 3.027, 22.085], [7.56, 9.15, 18.83], [10.159, 1.414, 20.128], [7.619, 6.819, 15.429], [9.18, 10.11, 19.667], [3.469, 6.53, 21.887], [3.989, 0.192, 15.329], [5.995, 6.53, 22.088], [4.878, 1.278, 22.375], [1.07, 4.781, 23.9], [9.704, 4.637, 20.214], [8.718, 10.029, 21.892], [7.466, 10.028, 23.475], [10.128, 4.779, 22.376], [8.761, 8.278, 23.848], [4.434, 9.07, 16.461], [1.07, 8.276, 23.901], [5.735, 5.179, 18.566], [0.907, 8.92, 17.118], [7.73, 6.377, 18.59], [9.256, 4.457, 15.883], [4.778, 1.207, 20.248], [4.658, 4.606, 20.191], [8.717, 6.528, 21.892], [0.745, 6.528, 22.081], [6.318, 4.778, 23.9], [4.612, 10.087, 18.189], [9.777, 7.744, 17.537], [4.882, 4.778, 22.371], [6.316, 1.278, 23.901], [3.464, 3.024, 21.888], [3.509, 1.28, 23.851], [6.757, 4.335, 16.803], [8.714, 3.032, 21.891], [0.984, 6.185, 18.706], [5.997, 10.029, 22.082], [5.927, 6.575, 15.495], [1.399, 0.684, 13.887], [3.242, 2.877, 15.338], [9.304, 0.439, 14.245], [2.133, 5.224, 17.85], [7.757, 0.401, 15.045], [4.945, 5.23, 15.149], [6.961, 3.863, 19.363], [0.422, 4.089, 15.481], [1.885, 0.451, 16.998], [5.674, 7.364, 17.116], [1.962, 3.554, 18.55], [8.222, 3.354, 16.702], [7.608, 1.003, 19.869], [2.293, 5.717, 10.919], [1.548, 5.207, 16.166], [4.691, 1.2, 12.188], [3.628, -0.006, 11.637], [3.999, 5.229, 11.542], [3.231, 3.574, 12.184], [2.427, 1.235, 15.36], [0.411, 9.102, 15.118], [9.281, 2.775, 17.996], [10.124, -0.016, 17.931], [7.29, 9.638, 16.128]]}, "run_times": ["melt and quench of 2 cells with the learned potential PET-MAD, 64 runs (169 atoms): 3,325 to 6,371 s each on 4 vCPUs (AMD EPYC, Intel Xeon).", "r²SCAN relaxation, 128 runs (169 atoms): 109 to 1,990 s each on 16 vCPUs (AMD EPYC, Intel Xeon).", "HSE06 single point, 4 runs (169 atoms): 419 to 728 s each on 16 vCPUs (AMD EPYC, Intel Xeon)."]}